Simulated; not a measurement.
{"formula": "Gd3Cu3Sb4", "space_group": "I-43d", "property": "Bader charges", "method": {"name": "r²SCAN, with Bader's analysis of the density", "program": "our DFT code", "known_error": "In our tests on over 100 crystals, our DFT code's and VASP's mean charges of an element differed by 0.01 e in the median, and by about 0.3 e at most, in perchlorates, where our DFT code's match a calculation with all the electrons."}, "notes": ["A Bader charge is not an oxidation state: in a salt it's usually smaller, and in an alloy it also counts how the atoms share the space.", "Our own script averages the atoms' charges, and gives any maximum of the density on a bond between two like atoms of a non-metal or metalloid to those atoms.", "The values leave out spin–orbit coupling.", "The remaining notes are on the crystal's structure and ground state.", "r²SCAN can choose the wrong magnetic order, or give one to a crystal that really has none."], "caution": "The crystal's structure or ground state is in some doubt; see the notes after the results.", "values": {"mean_charges_e": {"Gd": 1.59, "Cu": -0.44, "Sb": -0.86}, "mean_basin_volumes_Å3": {"Gd": 18.0, "Cu": 15.9, "Sb": 30.1}}, "structure": {"cell": {"a": 9.616}, "sites": [["Gd", "12a", 0.375, 0, 0.25], ["Cu", "12b", 0.875, 0, 0.25], ["Sb", "16c", 0.0784, 0.0784, 0.0784]], "relaxed_in": "r²SCAN", "starting_structure": "a calculated one from the Materials Project"}, "ground_state": {"method": "r²SCAN", "program": "our DFT code", "energy_above_hull_meV_per_atom": 0, "magnetic_order": "ferrimagnetic", "kind_of_order_is_decided_in_this_method": false}, "notes_on_the_results": {"notes": ["The remaining notes are on the crystal's structure and ground state.", "The magnetic order is undecided, since the lowest states are too close to rank with confidence.", "The ground state's band edges weren't searched for again with spin–orbit coupling, so its gap with that may be too wide.", "In r²SCAN, a gap as narrow as this crystal's is often half the real one, or less."]}, "run_times": {"this_property": ["Our DFT code, r²SCAN single point with Bader charges (20 atoms, 108 k-points, spin-polarised): 2.2 min on 16 vCPUs (AMD EPYC)."]}}